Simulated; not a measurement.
{"capacitor": "A film of wurtzite AlN (0001), 8 cation planes thick, at the polar bulk's lattice, between Ru(0001) electrodes", "model": "It's a periodic stack at 0 K, which starts as one domain with abrupt, coherent interfaces, though the search may move their outermost anions. One slab of the electrode joins the film's top to the next image's bottom, which shorts the capacitor. The cell's area is 25.0 Å², each plane has 3 of the film's cations, and the electrodes are strained onto it. Unless a change is named, the film starts stoichiometric, in whole bilayers. Polarisation is counted from the flat, layered form's, so it points to the metal-polar face.", "method": "Plane-wave PAW DFT in VASP 6.6.1 at 520 eV, with 6 irreducible k-points, Gaussian smearing of 0.15 eV and no spin. For each face the learned potential PET-MAD proposed structures, from a basin-hopping search of the registry and the outermost atoms' places, at one orientation of the electrode. Where it found several low ones, they were ranked by three DFT steps each, in a film of 6 cation planes whose middle was held as in the bulk. The whole stack's atoms and its third cell vector were then relaxed in r²SCAN+rVV10, with PET-MAD proposing the steps. Every other method is a single point on that structure. A barrier is the distance from the Fermi level to the film's band edge, extrapolated to its outermost cations along the straight line of the electrostatic potential at its middle's atoms, whose slope is the field. In a polar (001) fluorite that line is fitted with a tail from each face, which falls to 31% a plane, so its field is the one that the middle would have without the faces' distortions. r²SCAN+rVV10's edges are those of a crystal that repeats the film's middle, on a Γ-centred mesh and without spin–orbit coupling. Each other method's edges are those, moved by its difference from r²SCAN+rVV10 in the bulk. r²SCAN+rVV10, PBEsol, LDA and RPBE, whose gaps are too small, are each self-consistent in the whole stack, as is TASK, whose gap is wider. The values with HSE06's edges keep r²SCAN+rVV10's potential and Fermi level in the stack. The polarisation is the Berry phase of the crystal that repeats the middle, and the displacement field adds the electrons' response to the film's field, by PBEsol's optical permittivity. A layer's offset is null where it lacks a fifth or more of the bulk's anions. A contact is a pair within 1.2 times the sum of its covalent radii, and isn't a bond where anions lie between two metals.", "known_errors": "These ideal interfaces miss our marks against measured ones, which are rough, oxidised and full of defects. Our 52 barriers with HSE06's edges are a mean of 0.6 eV (28%) off, counting three that we couldn't calculate as wholly wrong, and their changes between electrodes 0.47 eV (94%), with 71% of signs right. In GaN the Fermi level always came out too near the valence band, by up to 1.2 eV. In our own tests, HSE06 in the whole stack differed from its edges alone by a mean of 0.15 eV, and by up to 0.7 (25%). An electrode twice as thick moved two stacks' barriers by up to 0.07 eV (3%), and Quantum ESPRESSO matched VASP's PBEsol barriers to a mean of 0.01 eV (under 1%). The barriers' changes on switching also miss our mark. Eight are a mean of 0.7 eV (130%) from measured ones, which is worse than guessing no change. SrRuO₃'s screening length on BaTiO₃ is 2.1 and 3.4 times two measured ones. An electrode twice as thick moved two stacks' changes by 0.05 eV (14 and 10%). Faces of nearly the same energy can have very different barriers, and the search can miss a lower one. Between HfO₂, Hf₀.₅Zr₀.₅O₂ and ZrO₂ on one electrode, beyond the usual shift between those films, 30% of the barriers differed by over 0.25 eV (14% of their mean), and the worst by 2.5 eV, which can reverse the change on switching. So such a difference may come from the face that was found, and not from the film or electrode.", "numerical_checks": "The relaxation took 7 DFT points, and left a largest force of 0.024 eV/Å. A single point with spin ended with no moment over 0.05 µB. A finer k-mesh moves PBEsol's barriers by up to 0.036 eV (0.9% of its gap), and the voltage across the film from 0.184 to 0.132 V (by 28%).", "doubts": ["Some of these results are doubtful; see the notes after them."], "the_film's_bulk": {"lattice": "stress-free", "atoms_in_its_cell": 4, "that_cell's_r²SCAN+rVV10_edges_A": [3.101, 3.101, 4.968], "angles_deg": [90.0, 90.0, 120.0], "gaps_eV": {"r²SCAN+rVV10": 4.93, "PBEsol": 4.22, "LDA": 4.32, "RPBE": 4.34, "TASK": 6.01, "HSE06": 5.67}, "the_polar_phase's_r²SCAN+rVV10_polarisation_across_the_film_uC_per_cm2": 135.2, "its_PBEsol_optical_permittivity": 4.7}, "the_electrodes": {"crystal": "hcp Ru", "face": "Ru(0001)", "r²SCAN+rVV10_bulk_a_b_c_A": [2.699, 2.699, 4.255], "principal_strains_to_fit_the_film_percent": [-0.5, -0.5], "atomic_planes": 6, "atoms_in_its_first_plane": {"Ru": 4}}, "on_switching": {"about": "The downward state is the upward one inverted. Each polarity has its own lowest interfaces, so these include any change in their bonding or registry, which a real electrode may not follow. The effective screening length is ε₀ times the barrier's change over the displacement field's, and is negative where that bonding outweighs the imperfect screening.", "either_electrode": {"electron_barrier_with_the_polarisation_pointing_away_less_towards_it_eV": {"r²SCAN+rVV10": -0.15, "PBEsol": -0.18, "LDA": -0.17, "RPBE": -0.18, "TASK": -0.13, "the_methods_agree_in_sign": "yes", "PBEsol_on_a_finer_k-mesh": -0.13}, "r²SCAN+rVV10_effective_screening_length_A": -0.005}}, "polarised_upwards": {"outcome": "It stays polar, with 100% of the bulk's polarisation across its middle.", "between_the_outermost_cation_planes_A": 17.44, "barriers_at_the_bottom_and_top_eV": {"HSE06's edges on r²SCAN+rVV10's line-up": {"for_electrons": [3.13, 3.28], "for_holes": [2.54, 2.39]}, "r²SCAN+rVV10": {"for_electrons": [3.04, 3.19], "for_holes": [1.89, 1.74]}, "PBEsol": {"for_electrons": [2.52, 2.7], "for_holes": [1.71, 1.52]}, "LDA": {"for_electrons": [2.62, 2.79], "for_holes": [1.7, 1.54]}, "RPBE": {"for_electrons": [2.61, 2.79], "for_holes": [1.73, 1.55]}, "TASK": {"for_electrons": [3.88, 4.01], "for_holes": [2.13, 2.0]}, "PBEsol_on_a_finer_k-mesh": {"for_electrons": [2.56, 2.69], "for_holes": [1.67, 1.54]}}, "upward_field_in_the_film_MV_per_cm": {"r²SCAN+rVV10": 0.9, "PBEsol": 1.1, "LDA": 1.0, "RPBE": 1.0, "TASK": 0.7}, "r²SCAN+rVV10_in_the_middle": {"upward_polarisation_of_its_structure_at_no_field_uC_per_cm2": 135.6, "upward_displacement_field_uC_per_cm2": 136.0, "strain_across_the_film_percent": 0.0}, "r²SCAN+rVV10_cation_planes_from_the_bottom": {"height_A": [0.0, 2.48, 4.97, 7.46, 9.94, 12.42, 14.91, 17.44], "cations'_offset_above_their_layer's_anions_A": [0.57, 0.59, 0.59, 0.59, 0.59, 0.59, 0.59, 0.63], "that_offset_in_the_bulk_A": [0.59, 0.59, 0.59, 0.59, 0.59, 0.59, 0.59, 0.59], "states_at_the_Fermi_level_per_eV_and_cation": [0.0063, 0.0006, 6e-05, 1.2e-05, 2.5e-05, 0.00036, 0.0034, 0.01], "cations'_mean_Bader_charge_e": [2.39, 2.4, 2.4, 2.4, 2.4, 2.4, 2.4, 2.28]}, "r²SCAN+rVV10_interfaces": {"bottom": {"outermost_cations_to_the_electrode's_first_plane_A": 2.64, "that_plane's_buckling_A": 0.05, "outermost_non-metals'_heights_beyond_those_cations_A": {"N": [0.52, 0.56, 0.61]}, "contacts_from_the_film_to_the_electrode": [{"pair": "N–Ru", "per_nm2": 16.0, "shortest_and_mean_A": [2.16, 2.3]}, {"pair": "Al–Ru", "per_nm2": 20.0, "shortest_and_mean_A": [2.76, 2.96]}], "Bader_charge_of_the_electrode's_nearer_half_e_per_nm2": 2.92, "outermost_non-metals'_mean_Bader_charges_e": {"N": -2.08}, "search": "PET-MAD relaxed 192 structures, and DFT tried 2. In J/m² over the chosen one they had 0.00, 0.01 in r²SCAN+rVV10, roughly, and 0.00, 0.09 on PET-MAD."}, "top": {"outermost_cations_to_the_electrode's_first_plane_A": 2.49, "that_plane's_buckling_A": 0.04, "outermost_non-metals'_heights_beyond_those_cations_A": {"N": [-0.63, -0.63, -0.63]}, "contacts_from_the_film_to_the_electrode": [{"pair": "Al–Ru", "per_nm2": 24.0, "shortest_and_mean_A": [2.65, 2.85]}], "Bader_charge_of_the_electrode's_nearer_half_e_per_nm2": -5.53, "outermost_non-metals'_mean_Bader_charges_e": {"N": -2.38}, "search": "Of 192 structures relaxed on PET-MAD, no other was distinct and low enough to try in DFT."}}, "r²SCAN+rVV10_structure": {"formula": "N24Al24Ru24", "cell_A": [[0.0, 5.371, 0.0], [-4.651, 2.685, 0.0], [1.691, -2.86, 33.124]], "atoms_x_y_z_A": "Ru -1.59 4.60 -6.82; Ru -1.60 1.92 -6.82; Ru -3.91 5.95 -6.82; Ru -3.91 3.26 -6.82; Ru -0.83 3.26 -4.69; Ru -0.79 0.58 -4.69; Ru -3.15 4.63 -4.68; Ru -3.15 1.92 -4.68; Ru -1.58 4.65 -2.66; Ru -1.59 1.81 -2.65; Ru -3.78 3.30 -2.62; Ru -4.04 5.99 -2.61; N -1.49 6.15 -0.61; N -3.05 3.46 -0.56; N -4.56 6.15 -0.52; Al -4.59 7.94 0.00; Al -1.48 2.57 0.00; Al -3.03 5.25 0.00; N -1.49 2.56 1.89; N -4.59 7.94 1.90; N -3.02 5.25 1.90; Al -3.04 3.46 2.48; Al -4.58 6.14 2.48; Al -1.49 6.15 2.49; N -1.48 6.14 4.38; N -3.03 3.46 4.38; N -4.58 6.14 4.38; Al -4.58 7.93 4.97; Al -1.48 2.56 4.97; Al -3.03 5.25 4.97; N -4.58 7.93 6.86; N -3.03 5.25 6.86; N -1.48 2.56 6.87; Al -1.48 6.14 7.45; Al -3.03 3.46 7.46; Al -4.58 6.14 7.46; N -1.48 6.14 9.35; N -3.03 3.46 9.35; N -4.58 6.14 9.35; Al -4.58 7.93 9.94; Al -1.48 2.56 9.94; Al -3.03 5.25 9.94; N -4.58 7.93 11.83; N -1.48 2.56 11.83; N -3.03 5.24 11.83; Al -1.48 6.14 12.42; Al -3.03 3.45 12.42; Al -4.58 6.14 12.42; N -1.48 6.14 14.32; N -3.02 3.45 14.32; N -4.58 6.14 14.32; Al -4.57 7.93 14.91; Al -1.48 2.55 14.91; Al -3.03 5.24 14.91; N -4.57 7.93 16.80; N -1.48 2.55 16.81; N -3.03 5.25 16.81; Al -1.47 6.12 17.44; Al -3.01 3.46 17.44; Al -4.59 6.15 17.44; Ru -1.46 4.44 19.91; Ru -1.45 1.74 19.93; Ru -3.78 3.09 19.94; Ru -3.80 5.77 19.94; Ru -2.21 5.78 22.01; Ru -4.56 7.10 22.02; Ru -2.25 3.10 22.02; Ru -4.56 4.43 22.03; Ru -3.79 3.08 24.13; Ru -3.77 5.77 24.13; Ru -1.46 1.75 24.13; Ru -1.46 4.43 24.13"}}, "notes_on_the_results": {"doubts": ["In this stack, a finer k-mesh moves PBEsol's barriers by up to 0.036 eV (0.9% of its gap), and the voltage across the film from 0.184 to 0.132 V (by 28%)."]}, "run_times": ["r²SCAN+rVV10 relaxation of the film's bulk crystal in VASP (4 atoms): 126 s on 32 vCPUs (AMD EPYC).", "r²SCAN+rVV10, PBEsol, LDA, RPBE, TASK band edges of the film's bulk crystal in VASP (4 atoms): 22 s on 32 vCPUs (AMD EPYC).", "HSE06 band edges of the film's bulk crystal in VASP (4 atoms): 49 s on 32 vCPUs (AMD EPYC).", "r²SCAN+rVV10 Berry phases and PBEsol optical permittivity of the film's bulk crystal in VASP (4 atoms): 206 s on 32 vCPUs (Intel Xeon).", "r²SCAN+rVV10 relaxation of an electrode's bulk crystal in VASP (2 atoms): 217 s on 16 vCPUs (AMD EPYC).", "search for an interface's structure with the learned potential PET-MAD, 2 runs (48 atoms): 222 to 245 s each on 32 vCPUs (AMD EPYC).", "first relaxation of a capacitor with the learned potential PET-MAD, 3 runs (60 to 72 atoms): 18 to 20 s each on 8 vCPUs (AMD EPYC).", "r²SCAN+rVV10 relaxation of a capacitor in VASP, with steps from PET-MAD, 3 runs (60 to 72 atoms): 629 to 1,248 s each on 32 vCPUs (AMD EPYC, Intel Xeon).", "r²SCAN+rVV10 single point of a capacitor in VASP, with Bader charges by critic2 (72 atoms): 375 s on 32 vCPUs (AMD EPYC).", "PBEsol, LDA, RPBE single points of a capacitor in VASP (72 atoms): 412 s on 32 vCPUs (AMD EPYC).", "PBEsol single point of a capacitor in VASP (72 atoms): 343 s on 32 vCPUs (AMD EPYC).", "r²SCAN+rVV10 single point of a capacitor with spin in VASP (72 atoms): 650 s on 32 vCPUs (AMD EPYC).", "TASK single point of a capacitor in VASP (72 atoms): 246 s on 32 vCPUs (AMD EPYC).", "r²SCAN+rVV10 band edges and Berry phase of a crystal that repeats the film's middle in VASP (4 atoms): 59 s on 32 vCPUs (AMD EPYC)."]}